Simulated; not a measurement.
{"formula": "CsK2BS3", "space_group": "Pmmn", "property": "band gap", "method": {"name": "HSE06, without phonons or spin–orbit coupling, but for the values that name the coupling", "program": "dft", "known_error": "In our tests on 150 semiconductors to which it gave 1 to 4 eV, HSE06 missed the measured gap by 0.3 eV on average, and was up to about 1 eV too narrow in ionic ones."}, "notes": ["Coordinates of k are in the reciprocal axes of the conventional cell."], "structure": {"origin_choice": 2, "cell": {"a": 7.397, "b": 7.825, "c": 7.376}, "sites": [["Cs", "2a", 0.25, 0.25, 0.0694], ["K", "4e", 0.25, 0.5273, 0.6141], ["B", "2b", 0.25, 0.75, 0.2014], ["S", "2b", 0.25, 0.75, 0.9552], ["S", "4f", 0.536, 0.25, 0.6723]], "relaxed_in": "r²SCAN+rVV10", "starting_structure": "a calculated one, made by putting other elements into a structure from the Materials Project or the Crystallography Open Database and relaxing it with the learned potential PET-OMat"}, "values": {"band_gap_eV": 3.53, "gap_type": "indirect", "valence_top_at": "zone-boundary point k = (0, 0, 0.5)", "conduction_bottom_at": "Γ", "least_direct_gap_eV": 3.82, "least_direct_gap_at": "Γ", "band_gap_with_spin_orbit_eV": 3.53}, "ground_state": {"method": "r²SCAN+rVV10", "program": "dft", "energy_above_hull_meV_per_atom": 43, "band_gap_eV": 2.9, "magnetic_order": "none"}, "notes_on_the_results": {"notes": ["Spin–orbit coupling doesn't change the gap in r²SCAN on this structure, and so is taken not to change HSE06's."]}, "run_times": {"this_property": ["HSE06 single point with band energies (14 atoms, 3×3×3 k-mesh, bands at 7 k-points): 30 s on 16 vCPUs (Intel Xeon).", "r²SCAN single point, 2 runs (14 atoms): 11 s (96 k-points) and 15 s (3×3×3 k-mesh) on 4 vCPUs.", "r²SCAN single point with band energies, 2 runs (14 atoms, 3×3×3 k-mesh): 8 s (bands at 35 k-points) and 9 s (bands at 8 k-points) on 4 vCPUs.", "r²SCAN+SOC single point with band energies (14 atoms, 3×3×3 k-mesh, with a search for the band edges over many further k-points): 22 s on 16 vCPUs (Intel Xeon).", "Together these used 17 vCPU-minutes.", "Of these, the runs added for a study of the band edges with spin–orbit coupling (methods run: r²SCAN, r²SCAN+SOC) used 8.7 vCPU-minutes.", "A calculation may also rest on runs that weren't added for it."]}}